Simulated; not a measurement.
{"formula": "Ag2PbGeS4", "space_group": "Ama2", "property": "second-order optical susceptibility", "method": {"name": "r²SCAN perturbation theory to third order, for the electrons at low frequency with the ions held", "program": "The DFT code, with our own scripts for the figures over directions", "known_error": "In our tests on 17 crystals with gaps over 1.5 eV in r²SCAN, a main entry was typically 15% from the one measured with infrared light and at worst 3 times it, in NaNO₂, and small entries were far rougher."}, "notes": ["The response has local fields but no excitons, and keeps r²SCAN's own gap, which is about 1.8 eV on its k-mesh, though a mesh can miss the band edges.", "d is half of χ⁽²⁾, in Voigt's notation with x, y and z along a, b and c. Symmetry, and Kleinman's at low frequency, gives the entries that aren't listed, and all change sign in the inverted crystal.", "A powder's d is Kurtz and Perry's root mean square over orientations, which ignores phase matching. The largest d is a size, without its sign.", "Where a cation has a lone pair, as Pb, Bi and Sn can, r²SCAN can greatly overstate the polar distortion, as it did in PbTiO₃ and Sn₂P₂S₆.", "The tests that give the known error had no compound of Pb.", "The values leave out spin–orbit coupling.", "The remaining notes are on the crystal's structure and ground state.", "r²SCAN puts Cu's and Ag's filled d levels too high, so such a compound's gap is typically 0.6 to 1.1 eV too narrow, and can close.", "With spin–orbit coupling a gap in r²SCAN is usually too narrow, so it needn't be nearer the real one than the gap without."], "structure": {"cell": {"a": 10.184, "b": 10.399, "c": 6.887}, "sites": [["Ag", "8c", 0.099, 0.117, 0], ["Pb", "4a", 0, 0, 0.484], ["Ge", "4b", 0.25, 0.2986, 0.4461], ["S", "4b", 0.25, 0.1172, 0.6148], ["S", "4b", 0.25, 0.4599, 0.6574], ["S", "8c", 0.0692, 0.3025, 0.2628]], "relaxed_in": "r²SCAN", "starting_structure": "a calculated one from the Materials Project"}, "values": {"powder_d_pm_per_V": 19.1, "largest_d_with_pump_and_harmonic_polarised_alike_pm_per_V": 31.0, "light_polarised_for_that_d": "at θ = 53° from z and φ = 0° from x", "d_pm_per_V": {"d31": -25.7, "d32": 17.4, "d33": -6.84}, "refractive_indices_for_light_polarised": {"along a": 2.831, "along b": 2.751, "along c": 2.75}, "miller_ratio_pm_per_V": 0.063}, "ground_state": {"method": "r²SCAN", "program": "dft", "energy_above_hull_meV_per_atom": 0, "magnetic_order": "none"}, "notes_on_the_results": {"notes": ["Miller's ratio is the powder's d over the cube of the mean linear susceptibility. The run bounds its own numerical error at 0.04 pm/V in an entry of d."]}, "run_times": {"this_property": ["r²SCAN DFPT Raman tensors and χ⁽²⁾ with their ground state (16 atoms, 48 k-points, 196-point k-mesh for the density and further k-points of its own for the field's response): 10 min on 16 vCPUs (Intel Xeon)."]}}